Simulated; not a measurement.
{"formula": "ScRh3C", "space_group": "Pm-3m", "property": "Seebeck coefficient against doping and temperature", "of": {"carriers": "holes"}, "method": {"name": "Boltzmann equation at a constant relaxation time, on HSE06's bands with spin–orbit coupling, as our own script fitted them to its levels and r²SCAN's", "program": "The DFT code and BoltzTraP2 26.3.1", "known_error": "In our tests on five undoped semimetals at 300 K, it had the wrong sign in two, and missed the measured coefficients by 8 to 79 μV/K, while it gave another, Fe₂VAl, a false gap of about 1 eV. In later tests with the DFT code on ScAs and WSi₂, whose bands overlap by over 1 eV, it had the right signs, and missed their small coefficients by up to 7 μV/K. Our only test on a doped crystal whose bands overlap by over 0.1 eV in r²SCAN was Cu₃SbSe₄, which is really a semiconductor, and there it missed measured coefficients by up to 370 μV/K."}, "notes": ["BoltzTraP2 interpolated the bands from 234 k-points that symmetry leaves distinct, and misses further points near the edges by about 1 meV.", "Each mass is that of one parabolic band with as many holes and the same conductivity or Seebeck coefficient. Those are of the holes alone, and count the undoped crystal's own among them.", "While one sign of carrier conducts, the coefficient depends on how the relaxation time changes with energy, and not on its length. The second set of values has scattering in proportion to the density of states, which in doped crystals missed measurements by more, nearly always falling short, and sometimes had the wrong sign. Among undoped semimetals it had the measured sign in CoSi, NbP, NbAs, TaAs and ScAs, but on r²SCAN's bands not in Fe₂VAl.", "Doping only moves the Fermi level in the static crystal's bands, which is crude at 10²¹ per cm³. Phonon drag and polarons are left out, and whether the crystal can be so doped or so heated isn't calculated."], "caution": "Some of these results are doubtful; see the notes after them.", "values": {"net_doping_per_cm3": [1e+18, 1e+19, 1e+20, 1e+21], "seebeck_coefficient_microvolt_per_K": {"300 K": [-3, 2, 52, 54], "600 K": [39, 45, 97, 99], "900 K": [62, 66, 97, 133]}, "seebeck_coefficient_with_scattering_by_density_of_states_microvolt_per_K": {"300 K": [89, 84, 12, -17], "600 K": [53, 50, 22, -30], "900 K": [35, 34, 25, -27]}, "conductivity_over_relaxation_time_1e18_per_ohm_m_s": {"300 K": [7.5, 7.6, 10, 78], "600 K": [12, 12, 15, 68], "900 K": [20, 20, 22, 60]}, "undoped_seebeck_coefficient_microvolt_per_K": {"300 K": -4, "600 K": 38, "900 K": 62}, "undoped_seebeck_coefficient_with_scattering_by_density_of_states_microvolt_per_K": {"300 K": 90, "600 K": 53, "900 K": 35}, "undoped_conductivity_over_relaxation_time_1e18_per_ohm_m_s": {"300 K": 7.5, "600 K": 12, "900 K": 20}, "undoped_carriers_of_each_sign_per_cm3": {"300 K": 5.9e+19, "600 K": 9.5e+19, "900 K": 1.8e+20}, "fermi_level_below_the_valence_band_top_eV": {"300 K": [0.14, 0.15, 0.22, 0.43], "600 K": [0.17, 0.17, 0.21, 0.41], "900 K": [0.17, 0.17, 0.2, 0.37]}, "conductivity_mass_in_electron_masses": {"300 K": [0.27, 0.27, 0.28, 0.36], "600 K": [0.29, 0.3, 0.31, 0.41], "900 K": [0.36, 0.37, 0.38, 0.48]}, "seebeck_mass_in_electron_masses": {"300 K": [0.31, 0.31, 0.42, 1.8], "600 K": [0.6, 0.61, 0.79, 1.8], "900 K": [1.1, 1.1, 1.2, 1.8]}, "highest_power_factor_over_relaxation_time_1e10_W_per_m_K2_s": {"300 K": 23, "600 K": 67, "900 K": 110}, "doping_at_that_power_factor_per_cm3": {"300 K": 9e+20, "600 K": 1e+21, "900 K": 1e+21}, "seebeck_coefficient_at_that_power_factor_microvolt_per_K": {"300 K": 56, "600 K": 99, "900 K": 133}, "with_a_coefficient_of_at_least_100_microvolt_per_K": {"highest_power_factor_over_relaxation_time_1e10_W_per_m_K2_s": {"600 K": 67}, "doping_at_that_power_factor_per_cm3": {"600 K": 1e+21}, "seebeck_coefficient_at_that_power_factor_microvolt_per_K": {"600 K": 101}}, "overlap_of_these_bands_eV": 0.13}, "structure": {"cell": {"a": 4.069}, "sites": [["Sc", "1a", 0, 0, 0], ["Rh", "3c", 0, 0.5, 0.5], ["C", "1b", 0.5, 0.5, 0.5]], "relaxed_in": "r²SCAN", "starting_structure": "a calculated one from the Materials Project"}, "ground_state": {"method": "r²SCAN", "program": "dft", "energy_above_hull_meV_per_atom": 75, "magnetic_order": "none"}, "notes_on_the_results": {"notes": ["The bands are r²SCAN's, corrected by a fit to HSE06's own levels at 56 k-points. Near the edges the fit misses a point that is left out of it by about 17 meV, on average.", "The bands have an overlap of 0.13 eV, against an overlap of 0.28 eV in r²SCAN with spin–orbit coupling. A narrow gap or an overlap can change much with the method, and these results with it.", "Within 0.3 eV of their top, the valence bands have maxima at R (one valley) and at a point near k = (0.33, 0, 0) (6 valleys, 0.29 eV lower). Here k is in the reciprocal axes of the conventional cell. Valleys with a barrier of under 15 meV between them count as one.", "If the real crystal has a gap, even HSE06 may leave it too narrow or closed, since the structure was relaxed without one, which can move the bonds that set it.", "The undoped crystal's own electrons and holes change the coefficient by 10 μV/K or more up to 10¹⁹ per cm³ at 300 K, up to 10²⁰ at 600 K and up to 10²⁰ at 900 K, and the second set's often at heavier doping and lower temperature too. Those values, of which some even have their sign reversed, hang on the overlap, and on giving electrons and holes the same relaxation time.", "The undoped values hang on the overlap, and the coefficient above all on the assumption that electrons and holes have the same relaxation time. At 300 K the two sets disagree even in its sign, so the bands alone don't settle it.", "The highest power factor is sought among the dopings of 10¹⁷ to 10²¹ per cm³ that give the coefficient the carriers' own sign, and leave the Fermi level within 0.5 eV of the overlap. At 600 and 900 K it is still rising at one of those limits. At 300 and 600 K its coefficient is under 100 μV/K in size, so the carriers' own conduction of heat would leave a poor thermoelectric."]}, "run_times": {"this_property": ["r²SCAN+SOC single point with band energies, 5 runs (5 atoms, 686 k-points): from 9 s (bands at 11 k-points) to 16 s (bands at 35 k-points) on 4 vCPUs (AMD EPYC), summing to 64 s.", "r²SCAN+SOC single point with band energies, 2 runs (5 atoms, 686 k-points): 8 s (bands at 117 k-points) and 12 s (bands at 143 k-points) on 16 vCPUs (AMD EPYC).", "Gaussian-process model of a hybrid's correction to the bands, 4 runs: 1 to 2 s each on 4 vCPUs (AMD EPYC), summing to 7 s.", "HSE06+SOC single point with band energies, 3 runs (5 atoms, 5×5×5 k-mesh, light settings): from 51 s (bands at 18 k-points) to 56 s (bands at 14 k-points) on 16 vCPUs (AMD EPYC), summing to 2.6 min.", "BoltzTraP2, band interpolation and Boltzmann transport (5 atoms, 6 bands, 234 irreducible k-points): 24 s on 4 vCPUs (AMD EPYC).", "BoltzTraP2, band interpolation and search for valleys (5 atoms, 6 bands, 234 irreducible k-points): 22 s on 4 vCPUs (AMD EPYC).", "Together these used 56 vCPU-minutes."]}}